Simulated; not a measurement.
{"formula": "Rb2Ni2PtS4", "space_group": "Fmmm", "property": "electric field gradients and quadrupole couplings", "method": {"name": "r²SCAN", "program": "our DFT code", "known_error": "In our tests on 74 crystals, 83 quadrupole couplings of various elements lay typically 10% from the measured ones, and within 25% four times in five, though small ones can be far off."}, "notes": ["The gradients are for atoms at rest. Vzz is the tensor's principal value of largest size. A coupling is the size of eQVzz/h, for the isotope's tabulated quadrupole moment Q (Stone, IAEA, INDC(NDS)-0833, 2021).", "Spin–orbit coupling is left out, which can move the gradients at and beside Pt. In our tests it moved some heavy elements' by next to nothing, and Bi's in Bi₂Se₃ by over half.", "The gradient at Ni is less sure than the known error says. In our repeats of gradients over 0.3 × 10²¹ V/m² that passed our other checks, our DFT code's and VASP's sizes differed by over a quarter at 17 of 48 sites of Ni and 12 of 44 of Ir, against 4% of all others.", "The remaining notes are on the crystal's structure and ground state.", "The gap in r²SCAN is typically 20 to 30% too narrow, by our tests."], "caution": "Some of these results are doubtful; see the notes after them.", "values": {"sites": {"Rb": {"Vzz_1e21_V_per_m2": -2.61, "asymmetry": 0.46, "Vzz_axis": "along b (towards a neighbouring S)", "isotope": "87Rb", "quadrupole_coupling_size_MHz": 8.41, "highest_NQR_line_MHz": 4.35}, "Ni": {"Vzz_1e21_V_per_m2": -12.8, "asymmetry": 0.34, "isotope": "61Ni", "quadrupole_coupling_size_MHz": 50.3, "highest_NQR_line_MHz": 25.7}, "Pt": {"Vzz_1e21_V_per_m2": null}, "S": {"Vzz_1e21_V_per_m2": 3.53, "asymmetry": 0.74, "isotope": "33S", "quadrupole_coupling_size_MHz": 5.93, "highest_NQR_line_MHz": 3.22}}}, "structure": {"cell": {"a": 5.859, "b": 10.541, "c": 13.53}, "sites": [["Rb", "8i", 0, 0, 0.3412], ["Ni", "8e", 0.25, 0.25, 0], ["Pt", "4a", 0, 0, 0], ["S", "16m", 0, 0.1741, 0.1078]], "relaxed_in": "r²SCAN", "starting_structure": "a calculated one from the Open Quantum Materials Database"}, "ground_state": {"method": "r²SCAN", "program": "our DFT code", "energy_above_hull_meV_per_atom": 10, "magnetic_order": "none"}, "notes_on_the_results": {"notes": ["In 10²¹ V/m², Vzz comes out as −14.0 (asymmetry 0.83) at Pt. That isn't given as a value, since it's what is left of large parts that cancel, on which our codes have disagreed.", "Where the asymmetry is near 1, Vzz's sign and axis say little."]}, "run_times": {"this_property": ["Our DFT code, r²SCAN single point with electric field gradients (9 atoms, 240 k-points): 16 s on 4 vCPUs (AMD EPYC)."]}}